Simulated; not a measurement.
{"fragment": "SiBr", "formula": "SiBr", "covered_by": "O*, 15 in the cell, or 12.1 a nm²", "face": "tetragonal MoSi₂(112)", "about": "Part of a network of reactions for the thermal atomic layer deposition of MoSi2 on itself. The slab was cut from the crystal at rev-vdW-DF2's lattice (a = 3.215, c = 7.867 Å), and is 8.3 Å thick, with its lowest 57% of atoms held and Si outermost. In rev-vdW-DF2 it had the lowest surface energy of 19 endings of 9 low-index faces that aren't polar, each in its smallest cell, at chemical potentials midway between those of the film's equilibria with its two neighbouring solids. In rev-vdW-DF2's tests of this slab with Cl, CO and an adatom, a finer k-mesh than the energies' moved an energy of adsorption by up to 0.02 eV (1.8%), a wider cell (where the site was the same) by 0.03 eV (2.3%), and more held layers by 0.09 eV (7.4%), where the percentages are of those energies' mean size. Its outer atoms shift off their symmetric places, in patterns that lie within 0.02 eV a cell of one another. The film is taken to be this form of the crystal, though it may grow in another, or be amorphous.", "method": "Plane-wave PAW DFT in our DFT code. rev-vdW-DF2 made the structures and vibrations, from starts that learned potentials proposed, and r²SCAN+rVV10, optB88-vdW and RPBE are single points on those structures. optB88-vdW is close kin to rev-vdW-DF2, so their agreement shows little. RPBE has no dispersion, so it binds large fragments too weakly, to the slab and to each other. A star marks what is adsorbed. Energies are electronic, with no zero-point energy unless they say so. PET-MAD ran with D3 dispersion. The slab is Mo24Si60, with its lowest 48 atoms held, in a cell of 1.24 nm² by 25 Å, with a dipole correction. Its k-mesh is 2×2 shifted for structures and 3×3 for energies, which are extrapolated from a Gaussian smearing of 0.2 eV. Each energy had a search for lower electronic states. rev-vdW-DF2's also tested for a magnet, and the other methods have spin only where it found one. In a bond or a structure the slab's atoms are marked (s) and the layer's (l), and z is from the slab's highest atom under the layer alone. Atoms count as bonded within 1.22 times the sum of their covalent radii plus 0.1 Å, and hollows of different stacking aren't told apart. Wavenumbers are with the slab held still, so by the reduced mass the stretch of a bond to one of its atoms is too low, by up to about half where that atom is much the lighter. The layer is held still too, so the stretch of a heavy atom's bond to one of its light atoms can be several times too low. The layer's copies are spectators, and whatever the equation names is added to them. Every structure has that same count, which stay whole on the slab but are arranged anew, and its energy is taken against the layer alone, as its own search arranged it, which needn't be the lowest way. What is added can squeeze the spectators into the rest of a small cell, which can cost more than on a wide face at this coverage. Only a metal atom that is added, bare or in a complex, may bond to spectators, and not if one of its ligands is their like. Any other bond to one counts as another species, and so as another step. Whether such a layer would form, or last at a process's temperature, isn't tested here.", "the_layer_alone_in_rev-vdW-DF2": {"copies_by_their_bonds": {"O to 2 Si": 9, "O to 1 Mo and 2 Si": 6}, "it_rebuilds_the_face": "It moves atoms of the slab by up to about 1.5 Å."}, "known_errors": ["Against 9 binding energies of H, O and small molecules on Ru, Rh and Ir, derived from measurements, the mean absolute error was 0.33 eV (29% of the mean size) in rev-vdW-DF2, 0.49 (43%) in r²SCAN+rVV10, 0.33 (29%) in optB88-vdW and 0.29 (25%) in RPBE. In rev-vdW-DF2, all of them were too strong. RPBE's error is mostly that of NH₃ and two alkanes, which it binds too weakly or not at all. In rev-vdW-DF2, 7 differences between them of over 0.2 eV (0.61 on average) were 25% off, and 100% had the right sign. So rev-vdW-DF2 missed our pass mark (0.2 eV and 25%, with differences under 50% off and 85% right in sign). Trends between faces are barely tested. No measured case had a halogen, a precursor or a large ligand, or was on Mo or a compound.", "That check is of clean faces. Among spectators only two values were checked, water's binding among O on Ru and CO's barrier to burning among O on Rh (with 0.44 of a layer, against the measured 0.5), and the mean absolute error was 0.18 eV (20% of the mean size) in rev-vdW-DF2, 0.33 (37%) in r²SCAN+rVV10, 0.18 (21%) in optB88-vdW and 0.27 (30%) in RPBE. These are too few for a pass.", "A lower arrangement may exist. A fragment that is no step's reactant has seldom had such a start.", "Of 161 random states and tops on covered faces, a search twice as long from another seed found one lower by over 0.1 eV for 29 (18%), by 1.12 eV at most, and only a higher one for 25. It found one for 1 of the 2 that had none.", "In 14 random cases with no spin in the narrower cells, VASP's r²SCAN+rVV10 gave the saddles' heights over their two ends within 0.008 eV of this program's on average (1.0% of their mean size), and 0.04 eV at worst."], "search": "The learned potential PET-MAD relaxed 56 starts, and then 32 changes to the lowest. Some were set aside, as it bonded to a spectator (12 starts); it broke up (6 starts). Another learned potential relaxed the lowest again. DFT relaxed 1 of the proposed structures.", "reaction": "SiH4(g) + HBr(g) → SiBr* + 2.5 H2(g)", "its_energy_eV": {"covered": {"rev-vdW-DF2": -0.35, "r²SCAN+rVV10": -0.32, "optB88-vdW": -0.45, "RPBE": 0.48, "range": "0.93 eV, 233% of their mean size (0.13 eV without RPBE)", "signs": "differ, but only by RPBE's"}, "clean": {"rev-vdW-DF2": -1.17, "r²SCAN+rVV10": -1.19, "optB88-vdW": -1.05, "RPBE": -0.68}}, "rise_from_the_clean_face_eV": {"rev-vdW-DF2": 0.82, "r²SCAN+rVV10": 0.87, "optB88-vdW": 0.6, "RPBE": 1.16, "range": "0.56 eV, 65% of their mean size (0.27 eV without RPBE)", "signs": "agree"}, "in_rev-vdW-DF2": {"bonded": "Si to 1 Mo and 2 Si; Br to 1 Si", "bonded_on_the_clean_face": "Si to 1 Mo and 4 Si", "bonds_to_the_slab_Å": {"Si1–Si(s)": [2.34, 2.45], "Si1–Mo(s)": [3.19], "Br2–Si(s)": [2.6]}, "own_bonds_Å": {"Si1–Br2": 2.45}, "bader_charge_e": -0.04, "bader_charges_e": {"Si1": 0.47, "Br2": -0.51}, "work_function_eV": {"the_layer_alone": 5.82, "with_it": 5.76}, "wavenumbers_cm-1": "63 91 119 224 272 329", "to_the_nearest_spectators_Å": ["Br2–O(l) 2.98", "Br2–O(l) 3.13", "Si1–O(l) 3.13"], "structure_Å": "Si1 0.00 0.00 1.21; Br2 2.02 -1.20 1.90; Mo(s) 0.96 0.11 -1.83; Si(s) 0.64 1.94 -0.15; Si(s) -0.57 -1.56 -0.43; Si(s) 3.57 -1.30 -0.19; O(l) 2.90 0.22 -0.57; O(l) 4.88 -0.79 0.69; O(l) -2.34 -1.40 -0.34"}, "doubts": ["Some of these results are doubtful; see the notes after them."], "notes_on_the_results": {"doubts": ["SiBr*, with the layer, moves an atom of the slab by about 1.45 Å, so it doesn't simply lie on the face as that was cut.", "SiBr* on the clean face moves distant atoms of the slab by up to 0.43 Å, so its energy may include a change of the face itself."]}, "run_times": ["a search for a fragment's layers with the learned potential PET-MAD (105 atoms): 2,355 s on 16 vCPUs (AMD EPYC).", "anneals by molecular dynamics, and relaxations with a learned potential, and not DFT (99 atoms): 109 s on one shared H100.", "relaxations with a learned potential, and not DFT, 2 runs (99 to 101 atoms): 1 s each on one shared H100.", "rev-vdW-DF2 relaxation of a slab in our DFT code, 6 runs (99 to 101 atoms): 56 to 193 s each on 16 vCPUs (AMD EPYC, Intel Xeon).", "rev-vdW-DF2 single point on a slab in our DFT code, with a search for lower electronic states, 3 runs (99 to 101 atoms): 24 to 315 s each on 16 vCPUs (AMD EPYC).", "a search for a fragment's poses with the learned potential PET-MAD (86 atoms): 206 s on 16 vCPUs (AMD EPYC).", "a search for a fragment's poses among spectators with the learned potential PET-MAD (101 atoms): 564 s on 16 vCPUs (AMD EPYC).", "r²SCAN+rVV10 single point on a slab in our DFT code, with a search for lower electronic states, 2 runs (99 to 101 atoms): 122 to 186 s each on 16 vCPUs (AMD EPYC, Intel Xeon).", "optB88-vdW single point on a slab in our DFT code, with a search for lower electronic states, 2 runs (99 to 101 atoms): 39 to 49 s each on 16 vCPUs (AMD EPYC, Intel Xeon).", "RPBE single point on a slab in our DFT code, with a search for lower electronic states, 2 runs (99 to 101 atoms): 28 to 65 s each on 16 vCPUs (AMD EPYC, Intel Xeon).", "rev-vdW-DF2 force constants of an adsorbate by finite differences in our DFT code (101 atoms): 248 s on 16 vCPUs (Intel Xeon)."]}